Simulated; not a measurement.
{"series": "On bare rutile GeO₂(110), one Ge atom takes 3 of an anionic ligand", "what_changes": "the ligand", "about": "These values are gathered from the members' own records, and the series may have further members that aren't given here. A pair of members is compared in the methods that have both. The methods disagree on it if two put it in opposite orders, each by more than any stated margin, and it's otherwise too close to tell if one is within that margin. Signs are counted likewise. A percentage is null where the mean size is within the margin. Agreement between methods doesn't show that they're right.", "quantities": [{"quantity": "the energy to take up the last ligand from its acid, in eV", "methods_and_checks": ["A model of a step in thermal atomic layer etching. Materials and reagents are varied systematically, so this pair needn't be a known or workable etch. Each value is the energy of its equation's right side less the left, so a large positive one is a very unfavourable step. What isn't in square brackets is a gas. Each gas is the one written molecule, though some would condense or form dimers, as those of Al and Ga do strongly. Plane-wave PAW DFT, with no zero-point terms. Learned potentials proposed the structures, r²SCAN+rVV10 converged them, and any other method is a single point on those. RPBE has no dispersion term, so can put a state that dispersion binds, as it does a large adsorbed molecule, far too high. This sort missed our check against whether acetylacetone etches oxide powders continuously, a little or not at all, which tests only an order. Over 9 cases, the energy of an atom's whole removal from one flat face in r²SCAN+rVV10 put 7 of 20 like pairs (35%) in the measured order, where the mark was 75% and chance gives 50%. So these energies alone don't tell which oxides an acid etches. No other acid was tested. Split afterwards, 4 of 6 pairs of one valence were right, but only 3 of the other 14. The likely reason is that these energies lack the entropy of the gas that is used up, and so favour a metal that takes more ligands. With two or more ligands on the atom, one search alone can miss a far lower form. "], "members": [{"member": "HCOO", "note": "[Ge with 2 HCOO, 2 H] + HCOOH → [Ge with 3 HCOO, 3 H]. With 3 HCOO, the Ge atom has moved 2.1 Å from its site, and is already partly removed. By a learned potential, the surface with 3 HCOO on its Ge atom and 3 H on its O atoms is metastable by about 2.7 eV. Its own record lists a doubt.", "r²SCAN+rVV10": -1.05, "HSE06-D3(BJ)": -0.91, "rev-vdW-DF2": -0.81, "RPBE": -0.12, "ωB97M-V": -0.99}, {"member": "acac", "note": "[Ge with 2 acac, 2 H] + Hacac → [Ge with 3 acac, 3 H]. With 2 acac, the Ge atom has moved 4.5 Å from its site, and is already partly removed. With 3 acac, the Ge atom has moved 4.5 Å from its site, and is already partly removed. acac is acetylacetonate. By a learned potential, the surface with 2 acac on its Ge atom and 2 H on its O atoms is metastable by about 2.0 eV. Its own record lists a doubt.", "r²SCAN+rVV10": -1.61, "HSE06-D3(BJ)": -1.44, "rev-vdW-DF2": -1.19, "RPBE": -0.05, "ωB97M-V": -1.63}, {"member": "hfac", "note": "[Ge with 2 hfac, 2 H] + Hhfac → [Ge with 3 hfac, 3 H]. With 2 hfac, the Ge atom has moved 2.2 Å from its site, and is already partly removed. With 3 hfac, the Ge atom has moved 6.0 Å from its site, and is already partly removed. hfac is hexafluoroacetylacetonate. By a learned potential, the surface with 2 hfac on its Ge atom and 2 H on its O atoms is metastable by about 2.3 eV. Its own record lists a doubt.", "r²SCAN+rVV10": -1.14, "HSE06-D3(BJ)": -0.88, "rev-vdW-DF2": -0.8, "RPBE": 0.33, "ωB97M-V": -1.21}], "agreement": {"margin": 0.03, "all methods but RPBE": {"on_each_member's_sign": {"agree": 3, "disagree": 0}, "on_each_pair's_order": {"agree": 2, "disagree": 0, "too_close_to_tell": 1}}, "all methods": {"on_each_member's_sign": {"agree": 2, "disagree": 1}, "on_each_pair's_order": {"agree": 1, "disagree": 2}}, "HSE06-D3(BJ) against r²SCAN+rVV10": {"on_each_member's_sign": {"agree": 3, "disagree": 0}, "on_each_pair's_order": {"agree": 2, "disagree": 0, "too_close_to_tell": 1}, "mean_difference": 0.19, "mean_absolute_difference_as_percent_of_the_mean_size": 15.0, "mean_absolute_difference_in_changes_between_members_as_percent_of_their_mean_size": 21.4}, "rev-vdW-DF2 against r²SCAN+rVV10": {"on_each_member's_sign": {"agree": 3, "disagree": 0}, "on_each_pair's_order": {"agree": 2, "disagree": 0, "too_close_to_tell": 1}, "mean_difference": 0.333, "mean_absolute_difference_as_percent_of_the_mean_size": 26.3, "mean_absolute_difference_in_changes_between_members_as_percent_of_their_mean_size": 32.1}, "ωB97M-V against r²SCAN+rVV10": {"on_each_member's_sign": {"agree": 3, "disagree": 0}, "on_each_pair's_order": {"agree": 3, "disagree": 0}, "mean_difference": -0.01, "mean_absolute_difference_as_percent_of_the_mean_size": 3.9, "mean_absolute_difference_in_changes_between_members_as_percent_of_their_mean_size": 23.2}, "RPBE against r²SCAN+rVV10": {"on_each_member's_sign": {"agree": 2, "disagree": 1}, "on_each_pair's_order": {"agree": 1, "disagree": 2}, "mean_difference": 1.32, "mean_absolute_difference_as_percent_of_the_mean_size": 104.2, "mean_absolute_difference_in_changes_between_members_as_percent_of_their_mean_size": 112.5}}}]}